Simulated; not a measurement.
{"material": "amorphous Zn₅₈Sn₄₂ oxide", "nominal_atomic_percent": {"O": 58.68, "Sn": 17.36, "Zn": 23.97}, "how_its_cells_were_made": "The learned potential PET-MAD-S 1.6 cooled 6 melts of about 100 atoms (starting temperature 2900 to 3700 K) at 64 to 82 K/ps, with its pressure corrected to DFT's, to 45% of their starting temperature, and then to 300 K in a few ps. VASP, in r²SCAN+rVV10 without spin, then relaxed each glass's atoms and volume at 0 K. Springs kept the hot anions from pairing. So fast a quench leaves more disorder than a real glass has, and the composition may really crystallise or unmix.", "cell": "Number 6 of 6. One cell's values scatter about the glass's.", "atoms_in_the_cell": {"O": 58, "Sn": 17, "Zn": 24}, "structure": {"method": "A learned potential's quench, last relaxed in r²SCAN+rVV10 by our DFT code.", "cubic_cell_side_angstrom": 10.691, "positions_angstrom": {"O": [[10.45, 2.71, 10.07], [5.31, 4.34, 1.17], [5.12, 7.11, 1.99], [4.52, 3.95, 6.22], [6.07, 10.64, 5.97], [10.17, 10.06, 8.14], [7.12, 4.68, 3.91], [0.66, 9.13, 4.79], [7.49, 0.25, 8.69], [8.92, 1.22, 2.9], [6.92, 6.0, 9.58], [5.72, 2.45, 3.88], [2.7, 6.23, 6.37], [8.12, 2.52, 5.22], [2.02, 7.54, 8.99], [4.61, 4.07, 8.92], [9.21, 0.36, 0.15], [2.39, 8.08, 1.41], [4.98, 8.95, 9.0], [1.83, 1.72, 8.37], [4.08, 6.42, 10.17], [8.38, 3.55, 1.47], [6.35, 10.24, 3.22], [0.54, 1.35, 4.9], [1.77, 5.77, 3.96], [7.38, 5.11, 6.83], [2.11, 4.67, 9.23], [8.82, 10.24, 5.44], [0.78, 0.29, 2.31], [7.69, 3.3, 9.7], [3.38, 2.52, 0.73], [7.68, 6.64, 1.8], [0.66, 3.01, 2.03], [10.17, 7.13, 6.36], [3.72, 1.15, 6.16], [10.49, 6.79, 3.0], [6.43, 1.15, 0.82], [3.29, 0.21, 3.48], [4.37, 5.72, 4.24], [10.08, 4.18, 4.08], [3.58, 8.99, 6.35], [2.49, 5.2, 1.55], [9.98, 8.15, 10.45], [10.38, 5.68, 0.71], [4.59, 0.93, 8.89], [5.04, 6.64, 7.41], [7.23, 9.26, 0.23], [4.44, 9.78, 0.77], [6.45, 2.61, 7.27], [9.79, 2.44, 7.47], [8.14, 8.11, 8.07], [3.63, 8.25, 3.86], [6.33, 7.67, 4.89], [2.19, 10.22, 10.28], [9.05, 9.25, 2.6], [10.11, 5.19, 8.68], [1.44, 3.61, 6.41], [2.99, 3.13, 3.82]], "Sn": [[3.29, 6.08, 8.26], [3.27, 6.67, 2.67], [6.43, 3.75, 5.52], [9.4, 7.46, 1.54], [6.58, 4.37, 8.49], [4.93, 0.75, 4.5], [3.57, 4.38, 0.03], [0.6, 3.47, 8.39], [7.83, 10.65, 1.71], [5.83, 10.55, 10.05], [8.47, 3.24, 3.36], [3.32, 8.44, 10.31], [10.2, 10.53, 3.91], [2.88, 4.54, 5.22], [8.77, 9.45, 9.46], [0.54, 4.92, 2.46], [4.46, 7.35, 5.58]], "Zn": [[8.84, 1.77, 9.15], [0.39, 6.61, 9.67], [1.86, 1.6, 6.32], [5.09, 8.99, 2.45], [3.03, 1.31, 10.03], [4.42, 3.2, 2.55], [7.68, 1.02, 6.64], [0.43, 7.07, 4.79], [6.69, 3.05, 0.69], [10.16, 2.95, 5.65], [4.47, 2.43, 7.56], [2.35, 10.03, 1.78], [2.5, 9.59, 4.84], [9.84, 8.96, 6.59], [0.98, 0.01, 8.91], [6.17, 6.21, 0.62], [6.36, 7.57, 8.49], [1.68, 1.87, 3.25], [7.21, 9.33, 4.91], [10.51, 1.61, 1.02], [4.56, 10.27, 7.35], [6.6, 6.45, 3.4], [9.28, 4.32, 10.52], [8.92, 6.21, 7.39]]}}, "density": {"method": "The volume that VASP's r²SCAN+rVV10 gave after the learned potential's quench.", "known_error": "It was 4% from the measured density (root mean square) in 45 oxide glasses and dense films.", "g_per_cm3": 6.14}, "thermal_conductivity": {"method": "Calculated by the harmonic theory of Allen and Feldman, in r²SCAN+rVV10 without spin, by our plane-wave PAW DFT code. That relaxed the cell's atoms again at its volume, to 0.003 eV/Å, and found its force constants by perturbation theory, at 500 eV and Γ. They were interpolated to 4×4×4 wavevectors, with the long-ranged forces of the Born charges. A mode's diffusivity sums its couplings to the others by the heat flux, and we gave that sum's delta function a Gaussian's standard deviation of 1 meV, which is four spacings of the lower half of the modes. The modes have Bose–Einstein statistics, and the structure is frozen at every temperature. Anharmonicity, the long free paths of sound waves, any electrons' heat and a film's interfaces are left out.", "known_error": "It usually reads low, and it failed its check on films. For about 55 bulk oxide glasses at room temperature, it gave a median 0.8 of the measured value, and 0.65 to 1.1 for eight in ten. About a quarter of those were measured as diffusivities, which we multiplied by our own heat capacities. For 19 oxide and nitride films the median was 0.8 too, but that range was 0.5 to 1.6, and it predicted the changes between one laboratory's films no better than assuming none. In–Zn and In–Ga–Zn oxides read 0.45 to 0.75, and no oxide of Hf or Zr could be checked. Other temperatures are nearly unchecked, and the cold values can be much lower still, as Si₃N₄'s was at 100 K.", "cautions": ["Some of these results are doubtful; see the notes after them."], "at_300_k_w_per_m_k": 0.802, "along_x_y_and_z_at_300_k_w_per_m_k": [0.745, 0.769, 0.892], "by_temperature_w_per_m_k": {"100 K": 0.454, "150 K": 0.595, "200 K": 0.691, "250 K": 0.757, "300 K": 0.802, "400 K": 0.857, "500 K": 0.886, "600 K": 0.903}, "notes_on_the_results": {"cautions": ["In this cell, the Bragg reflections are near or over our limit for a glass, so there may be some crystalline order."]}}, "dielectric_response": {"method": "Perturbation theory in r²SCAN+rVV10 by our DFT code, on a shifted 2×2×2 mesh, with the ions' part from the harmonic modes at Γ. One soft mode can dominate that part in a cell.", "known_error": "These weren't themselves checked against measurements. In 356 oxide cells both constants were a median 2% above those of a method in VASP, whose static constant erred by about 25% against measured oxides. That one was 1.6 to 1.8 times too high for five of nine films with much La or Zr, and only 0.4 to 0.6 of the four highest measured constants, those of Nb₂O₅, SrTa₂O₆, LaLuO₃ and a bismuth borate.", "electronic_dielectric_constant": 4.23, "static_dielectric_constant": 15.0, "mean_born_charges_e": {"O": -2.06, "Sn": 3.93, "Zn": 2.19}}, "run_times": ["r²SCAN+rVV10 relaxation, perturbation theory with a field and Allen–Feldman sums in our DFT code (99 atoms): 587 s on 16 vCPUs (AMD EPYC)."]}